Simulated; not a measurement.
{"formula": "ZnInGaTe4", "space_group": "I-4", "property": "Pockels effect", "method": {"name": "r²SCAN perturbation theory for χ⁽²⁾, the Raman tensors and the Born charges, and r²SCAN+rVV10 finite displacements for the vibrations at Γ, in a clamped cell at 0 K and at low optical frequency", "program": "The DFT code, with our own scripts for combining those by Veithen, Gonze and Ghosez's formula", "known_error": "In our tests on three crystals whose gaps in r²SCAN are under 1.5 eV, CdSe's r was 0.9 times the measured one, GaAs's 1.4 times, and CuCl's had the wrong sign."}, "notes": ["r is in Voigt's notation, with x, y and z along a, b and c. Symmetry gives the entries that aren't listed, and all change sign in the inverted crystal.", "Each largest value is over all polarisations of the light and directions of the field. The field's sense, which isn't given, is the one that makes r positive, and its parts' signs follow that.", "A field E changes the refractive index n by −n³rE/2.", "The values leave out spin–orbit coupling.", "The remaining notes are on the crystal's structure and ground state.", "The gap in r²SCAN+rVV10 is typically 20 to 30% too narrow, by our tests.", "With spin–orbit coupling a gap in r²SCAN+rVV10 is usually too narrow, so it needn't be nearer the real one than the gap without."], "values": {"largest_r_pm_per_V": 6.15, "largest_n3r_pm_per_V": 167, "largest_n3r_over_the_permittivity_along_the_field_pm_per_V": 14.1, "of_the_largest_r": {"light_polarised": "at θ = 60° from z and φ = −42° from x", "field": "at θ = 45° from z and φ = −38° from x", "electrons_part_pm_per_V": 5.7, "ions_part_pm_per_V": 0.45, "clamped_permittivity_along_the_field": 11.9, "vibrations_that_give_most": [{"frequency_cm-1": 85, "part_pm_per_V": 0.85, "kinetic_energy": "59% on Te and 38% on In"}, {"frequency_cm-1": 163, "part_pm_per_V": -0.62, "kinetic_energy": "57% on Te and 43% on In"}]}, "r_pm_per_V": {"r63": -5.75, "r41": -4.93, "r51": 0.94, "r13": 0.7}, "electrons_parts_pm_per_V": {"r63": -4.86, "r41": -5.0, "r51": 0.7, "r13": 0.68}, "ions_parts_pm_per_V": {"r63": -0.88, "r41": 0.07, "r51": 0.24, "r13": 0.02}, "refractive_indices_for_light_polarised": {"across c": 3.017, "along c": 2.975}}, "structure": {"cell": {"a": 6.017, "c": 12.229}, "sites": [["Zn", "2a", 0, 0, 0], ["In", "2c", 0, 0.5, 0.25], ["Ga", "2b", 0, 0, 0.5], ["Te", "8g", 0.2199, 0.2763, 0.6276]], "relaxed_in": "r²SCAN+rVV10", "starting_structure": "a calculated one, made by putting other elements into a structure from the Materials Project or the Crystallography Open Database and relaxing it with the learned potential PET-OMat"}, "ground_state": {"method": "r²SCAN+rVV10", "program": "dft", "energy_above_hull_meV_per_atom": 3, "magnetic_order": "none"}, "notes_on_the_results": {"notes": ["The electrons' response keeps r²SCAN's own gap, which is about 1.5 eV on its k-mesh, though a mesh can miss the band edges. The cell is clamped, as above its acoustic resonances, so the part that a piezoelectric strain adds is left out.", "The product n³r is largest for about the same light and field as r.", "The ratio of n³r to the clamped permittivity along the field is largest for about the same light and field as r."]}, "run_times": {"this_property": ["r²SCAN DFPT Raman tensors and χ⁽²⁾ with their ground state (7 atoms, 4×4×4 k-mesh, 9×9×9 k-mesh for the density and further k-points of its own for the field's response): 22 s on one H100 GPU.", "r²SCAN+rVV10 finite-difference Γ-point phonons with their ground state (7 atoms, 5×5×5 k-mesh): 6 s on one H100 GPU.", "r²SCAN DFPT permittivity and Born charges with their ground state (7 atoms, 5×5×5 k-mesh, 8×8×8 k-mesh for the density and further k-points of its own for the field's response): 2.3 min on 4 vCPUs (AMD EPYC 9R45).", "Together these used 9.2 vCPU-minutes and 28 s of an H100."]}}